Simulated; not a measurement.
{"formula": "AgVTeO6", "space_group": "P-31c", "property": "lattice thermal conductivity", "of": {"temperature_K": 300}, "method": {"name": "harmonic phonons by finite displacements in r²SCAN", "program": "Our DFT code for the forces and phonopy 4.13 for the interpolation, with our own scripts for the force constants and sums", "known_error": "In our tests of r²SCAN, 11 of 136 crystals with a measured structure had an imaginary mode, and in 7 crystals whose lowest mode was at 20i to 73i cm⁻¹, VASP's lay within 9 cm⁻¹ of it."}, "notes": ["The values leave out spin–orbit coupling.", "The remaining notes are on the crystal's structure and ground state.", "r²SCAN puts Cu's and Ag's filled d levels too high, so such a compound's gap is typically 0.8 to 1.5 eV too narrow, and can close."], "caution": "Some of these results are doubtful; see the notes after them.", "structure": {"cell": {"a": 5.098, "c": 10.062}, "sites": [["Ag", "2b", 0, 0, 0], ["V", "2c", "1/3", "2/3", 0.25], ["Te", "2d", "2/3", "1/3", 0.25], ["O", "12i", 0.0067, 0.3863, 0.1445]], "relaxed_in": "r²SCAN", "starting_structure": "a calculated one from the Alexandria database"}, "values": {"conductivity_W_per_m_K": null}, "ground_state": {"method": "r²SCAN", "program": "our DFT code", "energy_above_hull_meV_per_atom": 36, "magnetic_order": "none"}, "notes_on_the_results": {"notes": ["No conductivity was calculated, since the Boltzmann equation needs every phonon to be real.", "With so small a gap the electrons are smeared by 0.15 eV, as a metal's are, which can put some of them across it.", "There are imaginary modes at 4 of the 4 wavevectors that were calculated. The lowest calculated mode is 102i cm⁻¹ at Γ. It has 50% of its kinetic energy on V and 40% on Te, and moves the atoms mostly along c. V moves furthest. So the crystal would distort at 0 K, unless zero-point motion prevents it. Heat can make such a structure stable, which harmonic phonons can't show."]}, "run_times": {"this_property": ["Our DFT code, r²SCAN single point, 48 runs: from 21 s (18 atoms, 216 k-points) to 64 s (36 atoms, 108 k-points) on 16 vCPUs (AMD EPYC), summing to 35 min.", "phonopy, phonon spectrum and thermal properties from given force constants (18 atoms): 2 s on 4 vCPUs (AMD EPYC).", "phonopy, phonon density of states from given force constants (18 atoms): 1 s on 4 vCPUs (AMD EPYC).", "Together these used 9.3 vCPU-hours."]}}